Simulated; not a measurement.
{"formula": "NiCrTe4", "space_group": "P2/m", "property": "plasma frequency and Fermi velocity", "method": {"name": "r²SCAN+rVV10", "program": "The DFT code and BoltzTraP2 26.3.1", "known_error": "In our tests on 28 metals, its plasma frequencies missed the measured ones by 13% in the median and were mostly too high, most of all in the magnets Fe and FeSn, at 1.7 and 2.6 times the measured."}, "notes": ["BoltzTraP2 interpolated the bands from 522 irreducible k-points. The sums over the Fermi surface are at 300 K, without spin–orbit coupling. The plasma frequency is Drude's, unscreened. All electrons are taken to have one mean free path λ, which isn't calculated. Correlations that make electrons heavier are left out.", "These are the figures of the magnetic order that is given, and can change much with that order.", "The remaining notes are on the crystal's structure and ground state.", "r²SCAN+rVV10 can give a metal moments that are too large, or that the real one lacks, and can choose the wrong order."], "values": {"plasma_frequency_eV": 3.06, "rms_fermi_velocity_1e5_m_per_s": 5.14, "resistivity_times_mean_free_path_1e-16_ohm_m2": 29.2, "lowest_plasma_frequency_eV": 2.23, "highest_plasma_frequency_eV": 3.85, "resistivity_times_mean_free_path_along_best_axis_1e-16_ohm_m2": 19.2, "resistivity_times_mean_free_path_along_worst_axis_1e-16_ohm_m2": 48.7}, "structure": {"cell": {"a": 5.65, "b": 3.903, "c": 6.679, "beta": 90.47}, "sites": [["Ni", "1a", 0, 0, 0], ["Cr", "1f", 0, 0.5, 0.5], ["Te", "2m", 0.2632, 0, 0.3333], ["Te", "2n", 0.2315, 0.5, 0.8508]], "relaxed_in": "r²SCAN+rVV10", "starting_structure": "a calculated one from the Alexandria database"}, "ground_state": {"method": "r²SCAN+rVV10", "program": "dft", "energy_above_hull_meV_per_atom": 23, "magnetic_order": "antiferromagnetic"}, "notes_on_the_results": {"notes": ["The plasma frequency is 3.85 eV along b, 2.87 at 8° from [101] and 2.23 at 17° from [10−1], with a root mean square of 3.06. On their own k-mesh, these sums have 0.33 states per eV and atom at the Fermi level.", "The resistivity times λ is 19.2 × 10⁻¹⁶ Ω m² along b, 33.3 at 9° from [101] and 48.7 at 19° from [10−1], with a harmonic mean of 29.2."]}, "run_times": {"this_property": ["r²SCAN+rVV10 single point with band energies, 5 runs (12 atoms, 294 k-points, spin-polarised): from 29 s (bands at 72 k-points) to 58 s (bands at 522 k-points) on 16 vCPUs, summing to 4.0 min.", "BoltzTraP2, band interpolation and Boltzmann transport, 3 runs (12 atoms): from 7 s (16 bands, 204 irreducible k-points) to 8 s (14 bands, 72 irreducible k-points) on 4 vCPUs (AMD EPYC), summing to 22 s.", "Together these used 65 vCPU-minutes."]}}